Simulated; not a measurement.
{"formula": "Ca5Zn2Bi5", "space_group": "C2/m", "property": "Bader charges", "method": {"name": "r²SCAN+rVV10, with Bader's analysis of the density", "program": "our DFT code", "known_error": "In our tests on over 100 crystals, our DFT code's and VASP's mean charges of an element differed by 0.01 e in the median, and by about 0.3 e at most, in perchlorates, where our DFT code's match a calculation with all the electrons."}, "notes": ["Sites are numbered by element in the order of the structure's list, and are given only where an element's atoms differ by 0.05 e or more.", "A Bader charge is not an oxidation state: in a salt it's usually smaller, and in an alloy it also counts how the atoms share the space.", "Our own script averages the atoms' charges, and gives any maximum of the density on a bond between two like atoms of a non-metal or metalloid to those atoms.", "Electrons between the atoms, as in an electride, count as an atom's unless the density has a maximum there.", "The values leave out spin–orbit coupling."], "structure": {"cell": {"a": 16.535, "b": 4.53, "c": 11.783, "beta": 128.05}, "sites": [["Ca", "2a", 0, 0, 0], ["Ca", "4i", 0.0976, 0, 0.4036], ["Ca", "4i", 0.1848, 0, 0.8166], ["Zn", "4i", 0.3693, 0, 0.8086], ["Bi", "2d", 0, 0.5, 0.5], ["Bi", "4i", 0.2525, 0, 0.3269], ["Bi", "4i", 0.4272, 0, 0.1188]], "relaxed_in": "r²SCAN+rVV10", "starting_structure": "a calculated one from the Alexandria database"}, "values": {"mean_charges_e": {"Ca": 1.37, "Zn": -0.18, "Bi": -1.29}, "charges_of_unlike_sites_e": {"Bi1": -1.13, "Bi2": -1.21, "Bi3": -1.46}, "mean_basin_volumes_Å3": {"Ca": 15.8, "Zn": 20.9, "Bi": 45.3}}, "ground_state": {"method": "r²SCAN+rVV10", "program": "our DFT code", "energy_above_hull_meV_per_atom": 119, "magnetic_order": "none"}, "run_times": {"this_property": ["Our DFT code, r²SCAN+rVV10 single point with Bader charges (12 atoms, 300 k-points): 14 s on 16 vCPUs (AMD EPYC)."]}}